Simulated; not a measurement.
{"formula": "BaAg3Au", "space_group": "I4mm", "property": "Bader charges", "method": {"name": "r²SCAN, with Bader's analysis of the density", "program": "our DFT code", "known_error": "In our tests on over 100 crystals, our DFT code's and VASP's mean charges of an element differed by 0.01 e in the median, and by about 0.3 e at most, in perchlorates, where our DFT code's match a calculation with all the electrons."}, "notes": ["Sites are numbered by element in the order of the structure's list, and are given only where an element's atoms differ by 0.05 e or more.", "A Bader charge is not an oxidation state: in a salt it's usually smaller, and in an alloy it also counts how the atoms share the space.", "Our own script averages the atoms' charges, and gives any maximum of the density on a bond between two like atoms of a non-metal or metalloid to those atoms.", "Electrons between the atoms, as in an electride, count as an atom's unless the density has a maximum there.", "The values leave out spin–orbit coupling."], "values": {"mean_charges_e": {"Ba": 1.35, "Ag": -0.2, "Au": -0.76}, "charges_of_unlike_sites_e": {"Ag1": -0.3, "Ag2": -0.15}, "mean_basin_volumes_Å3": {"Ba": 27.1, "Ag": 22.8, "Au": 27.2}}, "structure": {"cell": {"a": 4.54, "c": 11.905}, "sites": [["Ba", "2a", 0, 0, 0], ["Ag", "2a", 0, 0, 0.3776], ["Ag", "4b", 0, 0.5, 0.2451], ["Au", "2a", 0, 0, 0.6057]], "relaxed_in": "r²SCAN", "starting_structure": "a calculated one from the Alexandria database"}, "ground_state": {"method": "r²SCAN", "program": "our DFT code", "energy_above_hull_meV_per_atom": 56, "magnetic_order": "none"}, "run_times": {"this_property": ["Our DFT code, r²SCAN single point with Bader charges (5 atoms, 864 k-points): 27 s on 4 vCPUs (AMD EPYC)."]}}